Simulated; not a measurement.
{"formula": "LiTaO3", "space_group": "R3c", "property": "a dopant's or impurity's charge states, levels and formation energy", "of": {"defect": "Mo on Ta's site"}, "series": ["Guests on Ta's site in LiTaO3 (R3c)", "Mo on Ta's site in different crystals"], "results": {"r²SCAN": {"method": {"name": "r²SCAN supercell at one k-point, searched from several starting structures in PBEsol, corrected for its size, and set against HSE06's band edges, with the energies of the states that are stable or nearly so from a larger supercell of 190 atoms", "program": "VASP 6.6.1 for the supercells and the alignment of the band edges, and our DFT code for the host's permittivities, gap in HSE06 and competing phases, with our own scripts for the search, the relaxations and the size correction", "known_error": "As it's run here, against 33 measured levels of 4d and 5d metals on a site (21 in Si or Ge), this method was 0.18 eV off on average, or 14% of the gap (35% at worst), and mostly too high, where guessing mid-gap is 26% off. Any that it didn't find in the gap (5) count as at its edge. That passed our mark. The tests of the method as it's run here weren't blind: the calculation, and our rules for which values count, were refined after results on those cases had been seen, though nothing was fitted to them. Formation energies were checked only for 8 interstitial 3d metals in Si, and were 0.43 eV (16%) from measured ones on average, and mostly too low.", "formation_energies": "They are VASP's, all raised by 0.09 eV, which is our DFT code's difference from it on single points at a charge of +1, each with its own elements. That is because VASP's PAW files here are lighter."}, "values": {"host_band_gap_in_HSE06_eV": 5.44, "stable_charges": [1, 0, -1, -2], "further_charges_may_be_stable": true, "transition_levels": [{"charges": "+1/0", "above_valence_band_eV": 3.59, "below_conduction_band_eV": 1.85}, {"charges": "0/-1", "above_valence_band_eV": 3.83, "below_conduction_band_eV": 1.61}, {"charges": "-1/-2", "above_valence_band_eV": 4.13, "below_conduction_band_eV": 1.3}], "formation_energy_with_fermi_level_at_valence_band_top_eV": {"+1": -2.83, "0": 0.76, "-1": 4.59, "-2": 8.72}, "formation_energy_with_fermi_level_in_mid_gap_eV": -0.11, "growth_for_these_energies": {"favours_the_defect": "most", "chemical_potentials_from_elements_at_0_K_eV": {"Mo": -1.93, "Ta": -5.36}, "in_equilibrium_with": ["solid MoO₂ from the Materials Project", "solid Li₂MoO₄ from the Materials Project"]}, "unpaired_electrons": {"+1": 0, "0": 1, "-1": 2, "-2": 3}, "capture_of_a_carrier": {"charge_before": 0, "captures": "hole", "zero_phonon_line_eV": 3.59, "relaxation_energy_eV": 1.04, "mean_phonon_energy_meV": 84, "huang_rhys_factor": 12.4, "classical_barrier_to_nonradiative_capture_eV": 1.55, "emission_peak_if_radiative_eV": 2.54, "emission_width_at_300_K_eV": 0.73}}, "bader_charges": {"method": "Bader's partition of r²SCAN's density in our DFT code, on VASP's structures and spins, in units of e. They are usually much smaller than formal charges.", "by_the_cell's_charge": {"+1": {"guest": 2.91, "atom_that_it_replaces": 3.05, "nearest_neighbours": [{"element": "O", "count": 6, "mean_charge": -1.2, "in_the_perfect_crystal": -1.32}]}, "0": {"guest": 2.66, "atom_that_it_replaces": 3.05, "nearest_neighbours": [{"element": "O", "count": 6, "mean_charge": -1.25, "in_the_perfect_crystal": -1.32}]}, "−1": {"guest": 2.37, "atom_that_it_replaces": 3.05, "nearest_neighbours": [{"element": "O", "count": 6, "mean_charge": -1.28, "in_the_perfect_crystal": -1.32}]}, "−2": {"guest": 2.05, "atom_that_it_replaces": 3.05, "nearest_neighbours": [{"element": "O", "count": 6, "mean_charge": -1.3, "in_the_perfect_crystal": -1.32}]}}}, "second_code": {"method": "Our DFT code repeated the stable states in r²SCAN as single points on VASP's structures and spins, with its own PAW files and its own energies of the elements. It then searched each for a lower electronic state, with the spin free and the atoms held. The structures, the band edges, any change in a larger supercell and any hydrogen-like estimate are taken from the first calculation, so those aren't checked.", "levels_above_valence_band": {"(+1/0)": {"VASP_eV": 3.59, "dft_eV": 3.57, "difference_as_percent_of_the_gap": -0.3}, "(0/−1)": {"VASP_eV": 3.83, "dft_eV": 3.8, "difference_as_percent_of_the_gap": -0.4}, "(−1/−2)": {"VASP_eV": 4.13, "dft_eV": 4.13, "difference_as_percent_of_the_gap": -0.1}}, "formation_energy_from_the_elements_in_mid_gap": {"VASP_eV": 3.24, "dft_eV": 3.32, "difference_as_percent": 2.7}, "search_by_charge": {"+1": "It found no state more than 0.05 eV lower.", "0": "It found no state more than 0.05 eV lower.", "−1": "It found no state more than 0.05 eV lower.", "−2": "It found no state more than 0.05 eV lower."}}, "g0w0": {"method": "Our DFT code ran G₀W₀ from r²SCAN, without spin–orbit coupling, on the host's own cell, with a k-mesh of 3×3×3, and on the defect's closed shells, with the supercell's 80 sites and one k-point. A closed shell's quasiparticle gives the level with the atoms held, and our own code corrects that for the cell's size, taking its charge as a point. VASP's energy of the relaxation that follows is added where an electron leaves, and subtracted where one arrives. A level that takes several electrons at once is the mean of its steps. These levels weren't converged in the cell's size or checked against measurements, and a d or f level can depend strongly on the functional from which G₀W₀ starts.", "host's_gap_eV": 5.8, "levels": {"(+1/0)": {"r²SCAN's_level_as_percent_of_HSE06's_gap": 66, "G₀W₀'s_level_above_its_valence_band_eV": 3.58, "as_percent_of_its_gap": 62, "steps": [{"from_charge": 1, "to_charge": 0, "G₀W₀'s_level_with_the_atoms_held_eV": 4.51, "r²SCAN's_relaxation_energy_eV": 0.93}]}}}}, "HSE06": {"method": {"name": "HSE06 supercell at one k-point, with the atoms relaxed from where r²SCAN left them after a search in PBEsol, and corrected for its size, with r²SCAN's changes of energy in a larger supercell of 190 atoms", "program": "Our DFT code, after the semilocal runs in VASP 6.6.1, with our own scripts for the search, the relaxations and the size correction", "known_error": "As it's run here, against 33 measured levels of 4d and 5d metals on a site (21 in Si or Ge), this method was 0.12 eV off on average, or 10% of the gap (32% at worst), and mostly too high, where guessing mid-gap is 26% off. Any that it didn't find in the gap (6) count as at its edge. That passed our mark. The tests of the method as it's run here weren't blind: the calculation, and our rules for which values count, were refined after results on those cases had been seen, though nothing was fitted to them."}, "values": {"host_band_gap_eV": 5.43, "stable_charges": null, "transition_levels": [{"charges": "+1/0", "above_valence_band_eV": 3.4, "below_conduction_band_eV": 2.02}, {"charges": "0/-1", "above_valence_band_eV": 3.71, "below_conduction_band_eV": 1.72}, {"charges": "-1/-2", "above_valence_band_eV": 4.03, "below_conduction_band_eV": 1.4}, {"charges": "-2/-3", "above_valence_band_eV": null, "below_conduction_band_eV": null}]}}, "DD-RSH-CAM": {"method": {"name": "DD-RSH-CAM supercell at one k-point, with the atoms relaxed from where r²SCAN left them after a search in PBEsol, and corrected for its size, with r²SCAN's changes of energy in a larger supercell of 190 atoms", "program": "Our DFT code, after the semilocal runs in VASP 6.6.1, with our own scripts for the search, the relaxations and the size correction", "known_error": "As it's run here, against 31 measured levels of 4d and 5d metals on a site (21 in Si or Ge), this method was 0.17 eV off on average, or 13% of the gap (32% at worst), and mostly too high, where guessing mid-gap is 25% off. Any that it didn't find in the gap (6) count as at its edge. That passed our mark. It gave no value for 2 more. The tests of the method as it's run here weren't blind: the calculation, and our rules for which values count, were refined after results on those cases had been seen, though nothing was fitted to them."}, "values": {"stable_charges": null, "transition_levels": null}}}, "formation_energy_from_the_elements_in_mid_gap": {"about": "The guest comes from its element at 0 K, and any atom that it replaces returns to its own, so no compound limits their chemical potentials. The Fermi level is in the middle of HSE06's gap, and each method has its own lowest charge there. The elements have r²SCAN's structures and magnetic orders in each method, but for weak moments and moves worth under 0.05 eV, and any change that r²SCAN found in a larger supercell is added in each. Unless it's noted otherwise, the r²SCAN and rev-vdW-DF2 values are VASP's, shifted by our DFT code's difference from it on single points in r²SCAN. The HSE06 value comes from the same code and supercells as its levels, with no dispersion forces. The rev-vdW-DF2 value comes from single points in VASP on r²SCAN's structures and spins, at each charge within 0.5 eV of the lowest in r²SCAN. HSE06's and rev-vdW-DF2's formation energies haven't been checked against measurements.", "r²SCAN": {"program": "VASP, shifted towards our DFT code", "charge": 1, "energy_eV": 3.32}, "HSE06": {"no_value": "It isn't settled in this method."}, "rev-vdW-DF2": {"program": "VASP, shifted towards our DFT code", "charge": 1, "energy_eV": 3.04}, "agreement": {"on_the_sign": "they agree", "spread_eV": 0.28, "spread_as_percent_of_the_mean_size": 9}}, "explaining_quantities": {"about": "These are for the first supercell, and the charges that came out stable, except those whose energy is only an estimate. Each functional relaxes from the last one's structure, and stops once it's predicted to gain under 8 meV more (16 in r²SCAN, after its first step), so distances may be a few hundredths of an Å off its own minimum, or still the last one's. One k-point can split bonds that should be equal, by as much as 6% for a soft centre in a narrow gap, and so a splitting of that size doesn't show a real distortion. A guest's move off its site may be false too. Orbitals are Kohn–Sham ones at the supercell's one k-point, which misses the band edges, and count from that functional's own valence-band top with no correction for the cell's charge, so they aren't transition levels. The nearest atoms needn't all be bonded.", "host_band_edges_on_r²SCAN's_structure_with_the_mean_potentials_aligned": {"r²SCAN": {"valence_band_top_eV": 0.0, "conduction_band_bottom_eV": 4.33}, "HSE06": {"valence_band_top_eV": -0.72, "conduction_band_bottom_eV": 4.71}}, "host_static_permittivity_in_r²SCAN_principal_values": [34.2, 39.5, 39.5], "r²SCAN": {"moments_and_shares": "within VASP's atomic spheres", "nearest_atoms_of_the_replaced_atom_Å": {"O": [1.92, 1.92, 1.92, 2.06, 2.07, 2.07]}, "by_charge": {"+1": {"no_atom_moved_in_this_functional": true, "nearest_atoms_Å": {"O": [1.81, 1.81, 1.82, 2.04, 2.04, 2.05]}, "guest_off_its_site_Å": 0.04, "largest_move_of_a_host_atom_Å": 0.09, "the_cell's_moment_μB": 0, "highest_filled_orbital": {"eV": -0.04, "percent_on_the_guest": 0}, "lowest_empty_orbital": {"eV": 3.19, "percent_on_the_guest": 66}}, "0": {"nearest_atoms_Å": {"O": [1.82, 1.94, 1.94, 2.04, 2.05, 2.06]}, "guest_off_its_site_Å": 0.04, "largest_move_of_a_host_atom_Å": 0.08, "the_cell's_moment_μB": 1, "moment_on_the_guest_μB": 0.8, "highest_filled_orbital": {"eV": 2.57, "percent_on_the_guest": 67}, "lowest_empty_orbital": {"eV": 3.3, "percent_on_the_guest": 69}}, "-1": {"nearest_atoms_Å": {"O": [1.95, 1.95, 2.04, 2.05, 2.06, 2.08]}, "guest_off_its_site_Å": 0.05, "largest_move_of_a_host_atom_Å": 0.09, "the_cell's_moment_μB": 2, "moment_on_the_guest_μB": 1.59, "highest_filled_orbital": {"eV": 2.75, "percent_on_the_guest": 70}, "lowest_empty_orbital": {"eV": 3.44, "percent_on_the_guest": 70}}, "-2": {"nearest_atoms_Å": {"O": [2.05, 2.05, 2.06, 2.07, 2.08, 2.08]}, "guest_off_its_site_Å": 0.08, "largest_move_of_a_host_atom_Å": 0.1, "the_cell's_moment_μB": 3, "moment_on_the_guest_μB": 2.33, "highest_filled_orbital": {"eV": 3.27, "percent_on_the_guest": 72}, "lowest_empty_orbital": {"eV": 4.39, "percent_on_the_guest": 0}}}}, "HSE06": {"moments_and_shares": "Hirshfeld's and Voronoi's, in our DFT code", "nearest_atoms_of_the_replaced_atom_Å": {"O": [1.91, 1.91, 1.91, 2.06, 2.06, 2.07]}, "by_charge": {"+1": {"is_settled": false, "nearest_atoms_Å": {"O": [1.79, 1.79, 1.79, 2.03, 2.04, 2.05]}, "guest_off_its_site_Å": 0.03, "largest_move_of_a_host_atom_Å": 0.11, "the_cell's_moment_μB": 0, "highest_filled_orbital": {"eV": -0.03, "percent_on_the_guest": 0}, "lowest_empty_orbital": {"eV": 4.48, "percent_on_the_guest": 52}}, "0": {"is_settled": false, "nearest_atoms_Å": {"O": [1.79, 1.92, 1.92, 2.03, 2.04, 2.05]}, "guest_off_its_site_Å": 0.04, "largest_move_of_a_host_atom_Å": 0.1, "the_cell's_moment_μB": 1, "moment_on_the_guest_μB": 0.76, "highest_filled_orbital": {"eV": 2.51, "percent_on_the_guest": 55}, "lowest_empty_orbital": {"eV": 4.63, "percent_on_the_guest": 55}}, "-1": {"is_settled": false, "nearest_atoms_Å": {"O": [1.94, 1.94, 2.03, 2.04, 2.05, 2.07]}, "guest_off_its_site_Å": 0.05, "largest_move_of_a_host_atom_Å": 0.08, "the_cell's_moment_μB": 2, "moment_on_the_guest_μB": 1.53, "highest_filled_orbital": {"eV": 2.85, "percent_on_the_guest": 58}, "lowest_empty_orbital": {"eV": 4.87, "percent_on_the_guest": 55}}, "-2": {"is_settled": false, "nearest_atoms_Å": {"O": [2.06, 2.06, 2.06, 2.08, 2.08, 2.08]}, "guest_off_its_site_Å": 0.09, "largest_move_of_a_host_atom_Å": 0.11, "the_cell's_moment_μB": 3, "moment_on_the_guest_μB": 2.31, "highest_filled_orbital": {"eV": 3.29, "percent_on_the_guest": 61}, "lowest_empty_orbital": {"eV": 5.53, "percent_on_the_guest": 0}}, "-3": {"is_settled": false, "nearest_atoms_Å": {"O": [2.06, 2.06, 2.06, 2.08, 2.08, 2.08]}, "guest_off_its_site_Å": 0.09, "largest_move_of_a_host_atom_Å": 0.11, "the_cell's_moment_μB": 2, "moment_on_the_guest_μB": 2.31, "highest_filled_orbital": {"eV": 4.87, "percent_on_the_guest": 0}, "lowest_empty_orbital": {"eV": 5.57, "percent_on_the_guest": 0}}}}, "DD-RSH-CAM": {"moments_and_shares": "Hirshfeld's and Voronoi's, in our DFT code", "nearest_atoms_of_the_replaced_atom_Å": {"O": [1.9, 1.9, 1.91, 2.06, 2.06, 2.06]}, "by_charge": {"+1": {"is_settled": false, "nearest_atoms_Å": {"O": [1.78, 1.78, 1.78, 2.03, 2.04, 2.04]}, "guest_off_its_site_Å": 0.03, "largest_move_of_a_host_atom_Å": 0.11, "the_cell's_moment_μB": 0, "highest_filled_orbital": {"eV": -0.03, "percent_on_the_guest": 0}, "lowest_empty_orbital": {"eV": 5.59, "percent_on_the_guest": 52}}, "0": {"is_settled": false, "nearest_atoms_Å": {"O": [1.78, 1.92, 1.92, 2.03, 2.04, 2.05]}, "guest_off_its_site_Å": 0.04, "largest_move_of_a_host_atom_Å": 0.1, "the_cell's_moment_μB": 1, "moment_on_the_guest_μB": 0.79, "highest_filled_orbital": {"eV": 2.29, "percent_on_the_guest": 54}, "lowest_empty_orbital": {"eV": 5.75, "percent_on_the_guest": 55}}, "-1": {"is_settled": false, "nearest_atoms_Å": {"O": [1.94, 1.94, 2.03, 2.04, 2.05, 2.06]}, "guest_off_its_site_Å": 0.06, "largest_move_of_a_host_atom_Å": 0.09, "the_cell's_moment_μB": 2, "moment_on_the_guest_μB": 1.58, "highest_filled_orbital": {"eV": 2.63, "percent_on_the_guest": 58}, "lowest_empty_orbital": {"eV": 5.97, "percent_on_the_guest": 55}}, "-2": {"is_settled": false, "nearest_atoms_Å": {"O": [2.06, 2.06, 2.07, 2.09, 2.09, 2.09]}, "guest_off_its_site_Å": 0.09, "largest_move_of_a_host_atom_Å": 0.11, "the_cell's_moment_μB": 3, "moment_on_the_guest_μB": 2.39, "highest_filled_orbital": {"eV": 3.21, "percent_on_the_guest": 62}, "lowest_empty_orbital": {"eV": 6.66, "percent_on_the_guest": 0}}, "-3": {"is_settled": false, "nearest_atoms_Å": {"O": [2.06, 2.07, 2.07, 2.08, 2.09, 2.09]}, "guest_off_its_site_Å": 0.09, "largest_move_of_a_host_atom_Å": 0.12, "the_cell's_moment_μB": 2, "moment_on_the_guest_μB": 2.39, "highest_filled_orbital": {"eV": 5.4, "percent_on_the_guest": 0}, "lowest_empty_orbital": {"eV": 6.71, "percent_on_the_guest": 0}}}}}, "structure": {"host": {"relaxed_in": "r²SCAN", "relaxed_by": "our DFT code", "cell": {"a": 5.137, "c": 13.801}, "sites": [["Li", "6a", 0, 0, 0], ["Ta", "6a", 0, 0, 0.2171], ["O", "18b", 0.0471, 0.3436, 0.286]], "starting_structure": "a measured one from the Crystallography Open Database"}, "defect_in_r²SCAN": {"supercell_vectors_Å": [[5.137, -8.898, 0.0], [-5.137, -8.898, 0.0], [-5.137, -2.966, -9.201]], "the_16_nearest_atoms_from_the_guest_by_charge_Å": {"+1": [["O", -0.96, -1.25, 0.9], ["O", -0.61, 1.46, 0.89], ["O", 1.56, -0.2, 0.9], ["O", 0.61, -1.41, -1.34], ["O", -1.53, 0.18, -1.34], ["O", 0.92, 1.24, -1.35], ["Li", 0.0, 0.01, -3.02], ["Li", 2.56, -1.5, -0.75], ["Li", 0.02, 2.97, -0.74], ["Li", -2.58, -1.48, -0.74], ["Li", 0.02, -2.99, 1.6], ["Li", 2.58, 1.51, 1.6], ["Li", -2.6, 1.48, 1.6], ["O", 1.94, -2.9, 0.91], ["O", 1.55, 3.13, 0.92], ["O", -3.49, -0.22, 0.92]], "0": [["O", 1.54, -0.21, 0.94], ["O", -0.69, 1.52, 0.98], ["O", -1.06, -1.3, 0.99], ["O", -1.56, 0.17, -1.31], ["O", 0.9, 1.27, -1.33], ["O", 0.58, -1.48, -1.32], ["Li", -0.02, -0.02, -2.95], ["Li", 2.52, -1.5, -0.71], ["Li", -0.03, 2.95, -0.67], ["Li", -2.57, -1.49, -0.68], ["Li", -0.03, -2.96, 1.59], ["Li", 2.55, 1.5, 1.64], ["Li", -2.61, 1.46, 1.63], ["O", 1.89, -2.91, 0.95], ["O", 1.53, 3.12, 0.97], ["O", -3.55, -0.22, 0.98]], "-1": [["O", 1.65, -0.18, 1.03], ["O", -1.06, -1.28, 1.03], ["O", -0.67, 1.59, 1.08], ["O", 0.91, 1.29, -1.31], ["O", -1.6, 0.21, -1.29], ["O", 0.63, -1.48, -1.31], ["Li", -0.02, 0.01, -2.9], ["Li", 2.52, -1.45, -0.63], ["Li", -2.55, -1.45, -0.65], ["Li", -0.03, 2.95, -0.62], ["Li", -0.02, -2.92, 1.62], ["Li", 2.53, 1.52, 1.66], ["Li", -2.58, 1.5, 1.65], ["O", 1.9, -2.9, 1.0], ["O", 1.55, 3.16, 1.01], ["O", -3.53, -0.17, 1.01]], "-2": [["O", -0.66, 1.59, 1.11], ["O", -1.06, -1.37, 1.11], ["O", 1.72, -0.22, 1.1], ["O", 0.66, -1.5, -1.27], ["O", 0.96, 1.32, -1.28], ["O", -1.63, 0.17, -1.28], ["Li", 0.0, 0.01, -2.84], ["Li", 2.53, -1.45, -0.57], ["Li", -2.52, -1.47, -0.59], ["Li", -0.01, 2.92, -0.58], ["Li", 0.01, -2.93, 1.68], ["Li", 2.54, 1.48, 1.68], ["Li", -2.55, 1.46, 1.69], ["O", 1.92, -2.93, 1.05], ["O", 1.58, 3.13, 1.05], ["O", -3.51, -0.19, 1.06]]}}}, "notes": {"on all the methods": ["Charges from +1 to −3 were calculated, in a supercell of 80 atoms whose images lie 10.3 Å apart. There, at one mean-value k-point, away from Γ, VASP relaxed 49 defect structures with PBEsol, and then, with r²SCAN, the best at each charge that the defect held. A relaxation stops, often at its first step in the second functional, once it is predicted to gain under 4 meV more in the first or 8 meV in the second (16 after its first step), and that gain is counted. One that runs out of steps may have up to 50 meV left. The size correction (after Kumagai and Oba) uses a static permittivity of 34 to 39 by axis. Of the structures in PBEsol, 24 began from random distortions, at charges of +1, 0, −1 and −2. Where PBEsol left other forms near the best there, the lowest few were relaxed in r²SCAN too. That stage found no clearly lower state that is counted.", "Every value leaves out spin–orbit coupling, which in r²SCAN narrows the host's gap by 0.12 eV (3%).", "The host was relaxed with its symmetry kept. On a coarser k-mesh that both codes took, VASP's gap with the supercell's PAW files differs from our DFT code's in HSE06 by −0.098 eV (−1.8%), and in DD-RSH-CAM by −0.198 eV (−3.0%). The conduction-band bottom is set by our DFT code's gap, so depths below it from VASP's cells would change by as much against VASP's own.", "DD-RSH-CAM's share of exact exchange comes from the electronic permittivity in r²SCAN, and wasn't made self-consistent. Fitted to the screening in the random-phase approximation on r²SCAN's bands, its inverse range is 1.42 Å⁻¹.", "The search can still miss a lower structure. In 91 settled defects of a random sample, twelve further random starting structures at each charge that they held lowered the least energy at some Fermi level by over 0.1 eV in 11, in r²SCAN's first supercell. The median of those falls was 0.4 eV (17% of the gap), and the largest 1.9 eV. Counting unstable charges too, 27 of 424 states fell by over 0.1 eV. This record's values include no such further random structures.", "To scale any error here, 0.1 eV is 1.8% of this crystal's gap in HSE06. The tests and other runs of ours that the methods' notes cite mostly used earlier builds of the programs."], "on r²SCAN": ["At a charge of −3, HSE06's search found another spin lower, by up to 1.49 eV. That may not have been run or counted in r²SCAN, so its energy there may be too high, and a level wrong or missing.", "Aligned by the mean electrostatic potential, HSE06's valence-band top lies 0.72 eV below r²SCAN's, and its conduction-band bottom 0.38 eV above r²SCAN's, whose gap is 4.33 eV with the supercell's settings. Unless it is said below, a deep level stays put while those edges move, so its depth changes by that edge's shift.", "With r²SCAN, VASP also relaxed the states that are stable or nearly so in a larger supercell, of 190 atoms whose images lie 13.7 Å apart, and corrected them likewise. That changed their energies by 0.00 eV at +1, +0.01 eV at 0, +0.02 eV at −1 and −0.05 eV at −2. The results include those changes, while the structures and the relaxation that follows a capture are the first cell's. Any other charge takes the change of the nearest one that was repeated. Counting from the valence-band top, the first cell alone gave (+1/0) at 3.58 eV; (0/−1) at 3.82 eV; (−1/−2) at 4.20 eV.", "At a charge of +1, it has 6 O at 1.81 to 2.05 Å, where Ta had 6 O at 1.91 to 2.07 Å. At a charge of 0, with one unpaired electron and 78% of the atoms' spin on one Mo, it has 6 O at 1.82 to 2.06 Å, where Ta had 6 O at 1.91 to 2.07 Å. At a charge of −1, with two unpaired electrons and 85% of the atoms' spin on one Mo, it has 6 O at 1.95 to 2.08 Å, where Ta had 6 O at 1.91 to 2.07 Å. At a charge of −2, with three unpaired electrons and 84% of the atoms' spin on one Mo, it has 6 O at 2.05 to 2.08 Å, where Ta had 6 O at 1.91 to 2.07 Å.", "At a charge of 0 the defect can capture a hole from the valence-band top, which frees 3.59 eV. The atoms then move, by 2.1 amu^½ Å in mass-weighted distance, and give 1.04 eV to phonons, so the emission peaks at 2.54 eV. Of that relaxation, 0.39 eV is the correction for the cell's size, mostly for the ions' polarisation beyond it. The motion and its forces are only those within the cell. By the forces that set off that motion, the phonons' mean energy is 84 meV, and so the Huang–Rhys factor is 12. That makes the band 0.70 eV wide at half its height in the cold, and 0.73 eV at 300 K. The two states' parabolas cross 1.6 eV up, which is the classical barrier to capture without light. Any error in HSE06's gap passes into these energies. Stiff modes rule the phonons' mean energy, so the Huang–Rhys factor is a lower bound. This isn't the light of a transition within Mo's own d or f shells, which wasn't calculated. The hole is taken from its band's edge, though by this method it first traps itself in this crystal, by 0.79 eV, which would lower the zero-phonon line by as much. In our tests of an earlier version of this method in GaN, emission peaks were 0.15 to 0.9 eV too low, or 4 to 26% of its gap.", "Where Mo has a partly filled d or f shell, its levels are less sure, since r²SCAN misplaces such a shell. At a charge of −3 a state with four unpaired electrons lay lowest in PBEsol, but had some of its charge in a band. So the one that was kept, with no unpaired electrons, may be an excited state, and that charge more stable than it seems.", "No formation energy is given at a charge of −3, where the spin that lay lowest in PBEsol had some of its charge in a band, so that the one that was kept may be an excited state.", "O₂ is taken as no richer than at 1000 K and 1 bar, and all else is at 0 K. With the Fermi level less than 2.83 eV above the valence-band top, or less than 1.08 eV below the conduction-band bottom, its energy is below zero, so it would form until it had pushed the Fermi level back.", "The charge 0 is stable by only 0.12 eV, which is within this method's error, so it may not be stable at all. In such a compound of Ta, HSE06's gap may be too wide as well as too narrow, and the levels' depths err with it. The edges' error also passes into the formation energies of charged states, and of those with a shallow or localised carrier.", "The chemical potentials rest on energies at 0 K in r²SCAN, by our DFT code, of the elements, the host and any competing phases, each relaxed within its symmetry and searched for lower magnetic states in small cells. Those phases were picked from lists of known and predicted crystals by earlier calculations and learned potentials' estimates, so one may have been missed. Unmeasured cells that seem to be only the host with a little of the guest weren't counted.", "The formation energy depends only on the difference between the two chemical potentials, and other pairs may give the same.", "Only the nearest neighbours are listed, so longer bonds may be left out."], "on HSE06": ["Our DFT code then relaxed the perfect cell and six of the defect's structures in HSE06, on the same lattice. The perfect cell's atoms moved by up to 0.02 Å, which gained 0.08 eV, and the defect's structures were given the same moves beforehand. The valence-band top and the gap of 5.43 eV are HSE06's by our DFT code for the crystal's own cell, whose atoms were relaxed likewise, but on a k-mesh and with its symmetry kept. That narrowed the gap by 0.01 eV.", "A carrier is widely spread in the hybrid. Such an electron's level is less sure, and for interstitial 3d metals in Si has come out too shallow. The levels beside a charge of −3 aren't settled.", "At each structure's end our DFT code searched for a lower electronic state, with the net spin free. The atoms were held in that search, so it can miss a state that is lower only once they have moved. At a charge of −3 the state that counts is that search's, with two unpaired electrons, and lies 1.49 eV below the state with no net spin from which the search began, which is part of its gain on relaxing.", "With r²SCAN, VASP also relaxed the states that are stable or nearly so in a larger supercell, of 190 atoms whose images lie 13.7 Å apart, and corrected them likewise. That changed their energies by 0.00 eV at +1, +0.01 eV at 0, +0.02 eV at −1 and −0.05 eV at −2. HSE06 wasn't run in that cell, and its energies at those charges are given the same changes. Any other charge takes the change of the nearest one that was repeated.", "As the Fermi level rises through the gap, the defect's charge seems to go from +1 to 0, then −1, then −2, then −3. (+1/0) lies 3.40 eV above the valence-band top and 2.02 eV below the conduction-band bottom. (0/−1) lies 3.71 eV above the valence-band top and 1.72 eV below the conduction-band bottom. (−1/−2) lies 4.03 eV above the valence-band top and 1.40 eV below the conduction-band bottom. (−2/−3) isn't settled, and came out 5.29 eV above the valence-band top and 0.14 eV below the conduction-band bottom.", "Counting from the valence-band top, the study from r²SCAN's energies, in HSE06's gap of 5.44 eV on r²SCAN's structure, has (+1/0) at 3.59 eV; (0/−1) at 3.83 eV; (−1/−2) at 4.13 eV.", "At a charge of +1, it has 6 O at 1.79 to 2.05 Å, where Ta had 6 O at 1.90 to 2.07 Å. At a charge of 0, with one unpaired electron and 72% of the atoms' spin on one Mo, it has 6 O at 1.79 to 2.05 Å, where Ta had 6 O at 1.90 to 2.07 Å. At a charge of −1, with two unpaired electrons and 76% of the atoms' spin on one Mo, it has 6 O at 1.94 to 2.07 Å, where Ta had 6 O at 1.90 to 2.07 Å. At a charge of −2, with three unpaired electrons and 77% of the atoms' spin on one Mo, it has 6 O at 2.07 Å, where Ta had 6 O at 1.90 to 2.07 Å. At a charge of −3, with two unpaired electrons and 61% of the atoms' spin on one Mo, it has 6 O at 2.06 to 2.08 Å, where Ta had 6 O at 1.90 to 2.07 Å.", "The defect's own relaxation in HSE06 gained 0.02 eV at +1, 0.01 eV at 0, 0.01 eV at −1, 0.04 eV at −2 and 1.64 eV at −3. At a charge of −3 a carrier has a wide orbital, which in so small a cell gains up to 0.16 eV too much by exchange with itself, so it may be bound that much less.", "At a charge of 0 the defect can capture a hole from the valence-band top, which frees 3.40 eV. Of that relaxation, 0.41 eV is the correction for the cell's size, mostly for the ions' polarisation beyond it. The motion and its forces are only those within the cell. By the forces that set off that motion, the phonons' mean energy is 83 meV, and so the Huang–Rhys factor is 13. That makes the band 0.71 eV wide at half its height in the cold, and 0.74 eV at 300 K. The two states' parabolas cross 1.2 eV up, which is the classical barrier to capture without light. Any error in HSE06's gap passes into these energies. Stiff modes rule the phonons' mean energy, so the Huang–Rhys factor is a lower bound. This isn't the light of a transition within Mo's own d or f shells, which wasn't calculated. This hybrid's light, as it's calculated here, wasn't checked against measurement.", "Where Mo has a partly filled d or f shell, its levels are less sure, since its starting structures and spins come from semilocal functionals, and a hybrid too can misplace such a shell. That near the conduction-band bottom, and at so high a charge, (−2/−3) may not lie in the gap at all, given the error of the correction for the cell's size.", "These further numbers aren't settled. Another state at a charge of −3 isn't counted, since a carrier is held only weakly or loosely, and a distortion that wasn't calculated might trap it. If it is counted, then by HSE06's own states, at +1, 0, −1, −2 and −3, (−2/−3) lies 0.15 eV below the conduction-band bottom. The energy of so spread an electron depends on the cell. At its one k-point, the perfect crystal's lowest empty level lies 0.20 eV above the conduction-band bottom, and the electron gains up to 0.16 eV by exchange with itself.", "In such a compound of Ta, HSE06's gap may be too wide as well as too narrow, and the levels' depths err with it.", "Only the nearest neighbours are listed, so longer bonds may be left out."], "on DD-RSH-CAM": ["Our DFT code then relaxed the perfect cell and six of the defect's structures in DD-RSH-CAM, on the same lattice. The perfect cell's atoms moved by up to 0.04 Å, which gained 0.30 eV, and the defect's structures were given the same moves beforehand. The valence-band top and the gap of 6.54 eV are DD-RSH-CAM's by our DFT code for the crystal's own cell, whose atoms were relaxed likewise, but on a k-mesh and with its symmetry kept. That narrowed the gap by 0.01 eV. DD-RSH-CAM's share of exact exchange falls from 100% at short range to 22% at long range, which is the inverse of the crystal's electronic permittivity, and is half way between at 0.3 Å. Where a band edge is made of d levels whose shell isn't full, DD-RSH-CAM's gap can be far too wide: by 1 to 3 eV in the monoxides from MnO to NiO (Liu et al., 2020, J. Phys.: Condens. Matter 32, 015502). In our tests it is 0.7 eV too wide in TiO₂, whose shell is empty, and in LiCoO₂, whose cobalt has no moment, it is 6.5 eV where HSE06 gives 4.2.", "At each structure's end our DFT code searched for a lower electronic state, with the net spin free. The atoms were held in that search, so it can miss a state that is lower only once they have moved. At a charge of −3 the state that counts is that search's, with two unpaired electrons, and lies 1.86 eV below the state with no net spin from which the search began, which is part of its gain on relaxing.", "With r²SCAN, VASP also relaxed the states that are stable or nearly so in a larger supercell, of 190 atoms whose images lie 13.7 Å apart, and corrected them likewise. That changed their energies by 0.00 eV at +1, +0.01 eV at 0, +0.02 eV at −1 and −0.05 eV at −2. DD-RSH-CAM wasn't run in that cell, and its energies at those charges are given the same changes. Any other charge takes the change of the nearest one that was repeated.", "Its levels in DD-RSH-CAM aren't settled, since at a charge of −3 a carrier has a wide orbital, which in so small a cell gains up to 0.4 eV too much by exchange with itself.", "Counting from the valence-band top, the study from r²SCAN's energies, in HSE06's gap of 5.4 eV, has (+1/0) at 3.59 eV; (0/−1) at 3.83 eV; (−1/−2) at 4.13 eV. That puts (+1/0) 1.85 eV, (0/−1) 1.61 eV and (−1/−2) 1.30 eV below HSE06's conduction-band bottom.", "These further numbers aren't settled. Another state at a charge of −3 isn't counted, since a carrier is held only weakly or loosely, and a distortion that wasn't calculated might trap it. The energy of so spread an electron depends on the cell. At its one k-point, the perfect crystal's lowest empty level lies 0.23 eV above the conduction-band bottom, and the electron gains up to 0.41 eV by exchange with itself."]}, "run_times": ["HSE06 single point, with a search for lower states, in our DFT code, 2 runs (80 atoms): 136 to 482 s each on 8 vCPUs (AMD EPYC).", "HSE06 relaxation, with a search for lower states, in our DFT code, 7 runs (80 atoms): 239 to 2,294 s each on 8 vCPUs (AMD EPYC, Intel Xeon).", "HSE06 band edges of the host in our DFT code (10 atoms): 16 s on 16 vCPUs (AMD EPYC).", "HSE06 relaxation of the host's own cell in our DFT code (10 atoms): 72 s on 8 vCPUs (Intel Xeon).", "HSE06 band edges of the host in our DFT code (10 atoms): 183 s on 8 vCPUs (Intel Xeon).", "DD-RSH-CAM single point, with a search for lower states, in our DFT code (80 atoms): 613 s on 8 vCPUs (AMD EPYC).", "DD-RSH-CAM relaxation, with a search for lower states, in our DFT code, 7 runs (80 atoms): 610 to 8,090 s each on 8 vCPUs (AMD EPYC, Intel Xeon).", "DD-RSH-CAM band edges of the host in our DFT code (10 atoms): 32 s on 16 vCPUs (AMD EPYC).", "DD-RSH-CAM relaxation of the host's own cell in our DFT code (10 atoms): 115 s on 8 vCPUs (AMD EPYC).", "DD-RSH-CAM band edges of the host in our DFT code (10 atoms): 120 s on 8 vCPUs (AMD EPYC).", "HSE06 single point of a reference in our DFT code, 2 runs (1 atoms): 21 to 27 s each on 8 vCPUs (AMD EPYC).", "r²SCAN single point, with a search for lower states, in our DFT code, 5 runs (80 atoms): 55 to 133 s each on 8 vCPUs (AMD EPYC, Intel Xeon).", "r²SCAN single point of a reference in our DFT code, 2 runs (1 atoms): 4 s each on 8 vCPUs (AMD EPYC).", "G₀W₀ of the host in our DFT code (10 atoms): 7 s on 16 vCPUs (AMD EPYC).", "G₀W₀ of a doped supercell in our DFT code (80 atoms): 85 s on 16 vCPUs (Intel Xeon)."]}